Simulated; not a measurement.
{"formula": "CaMnO(BO3)", "space_group": "Pnma", "property": "electric field gradients and quadrupole couplings", "method": {"name": "r²SCAN+U (U = 1.7 eV on Mn)", "program": "dft", "known_error": "In our tests on 74 crystals, none a known magnet or with a U, 83 quadrupole couplings lay typically 10% from the measured ones, but small ones can be far off, and in four salts with nearly degenerate d orbitals Fe's Mössbauer splittings were mostly 1.6 to 3 times too large."}, "notes": ["The gradients are for atoms at rest. Vzz is the tensor's principal value of largest size. A coupling is the size of eQVzz/h, for the isotope's tabulated quadrupole moment Q (Stone, IAEA, INDC(NDS)-0833, 2021). A site's number counts its element's sites in the structure's order.", "The gradients are those of the magnetic state, whose order, uneven filling of the orbitals or slight distortion can give a site a gradient or an asymmetry that the structure's symmetry forbids. Where it makes a site's atoms differ, the largest is given. An NQR line leaves out the hyperfine field of that order, which would split it.", "The remaining notes are on the crystal's structure and ground state.", "In our tests on oxides, the gap in r²SCAN with a U missed measured ones by 0.5 eV on average, and was about as often too wide as too narrow.", "r²SCAN+U can choose the wrong magnetic order, or give one to a crystal that really has none."], "caution": "Some of these results are doubtful; see the notes after them.", "structure": {"cell": {"a": 5.899, "b": 5.884, "c": 8.81}, "sites": [["Ca", "4c", 0.0264, 0.25, 0.341], ["Mn", "4a", 0, 0, 0], ["B", "4c", 0.1816, 0.25, 0.7303], ["O", "4c", 0.1472, 0.25, 0.0864], ["O", "4c", 0.2205, 0.25, 0.5759], ["O", "8d", 0.1608, 0.0443, 0.8058]], "relaxed_in": "r²SCAN+U (U = 1.7 eV on Mn)", "starting_structure": "a guess, made by putting other elements into another crystal's structure, and relaxing or resizing it with learned potentials"}, "values": {"sites": {"Ca": {"Vzz_1e21_V_per_m2": 3.05, "asymmetry": 0.24, "isotope": "43Ca", "quadrupole_coupling_size_MHz": 3.01, "highest_NQR_line_MHz": 0.642}, "Mn": {"Vzz_1e21_V_per_m2": -3.01, "asymmetry": 0.57, "isotope": "55Mn", "quadrupole_coupling_size_MHz": 24.0, "highest_NQR_line_MHz": 6.81}, "B": {"Vzz_1e21_V_per_m2": 2.67, "asymmetry": 0.08, "Vzz_axis": "at 90° to its shortest bond (to O)", "isotope": "11B", "quadrupole_coupling_size_MHz": 2.62, "highest_NQR_line_MHz": 1.31}, "O1": {"Vzz_1e21_V_per_m2": -5.97, "asymmetry": 0.36, "isotope": "17O", "quadrupole_coupling_size_MHz": 3.7, "highest_NQR_line_MHz": 1.08}, "O2": {"Vzz_1e21_V_per_m2": -5.51, "asymmetry": 0.87, "isotope": "17O", "quadrupole_coupling_size_MHz": 3.41, "highest_NQR_line_MHz": 0.922}, "O3": {"Vzz_1e21_V_per_m2": 6.34, "asymmetry": 0.7, "isotope": "17O", "quadrupole_coupling_size_MHz": 3.93, "highest_NQR_line_MHz": 1.09}}}, "ground_state": {"method": "r²SCAN+U", "program": "dft", "energy_above_hull_meV_per_atom": 0, "magnetic_order": "ferromagnetic", "kind_of_order_is_decided_in_this_method": false}, "notes_on_the_results": {"notes": ["Among the atoms of B, Vzz lies along 2 different directions.", "By Löwdin's projections, B's p orbital along the axis of Vzz holds 0.54 electrons, and the two across it 0.64 each on average. These counts move charge from anions to cations, so they compare only between sites with like neighbours, and to about 0.03 electron. In our tests an imbalance of under 0.2 electron followed the gradient poorly.", "Where the asymmetry is near 1, Vzz's sign and axis say little.", "The remaining notes are on the crystal's structure and ground state.", "The magnetic order is undecided, since the lowest states are too close to rank with confidence.", "The gap depends on the order: in r²SCAN+U and on the same k-points, another state, with opposed spins and no net moment, has a gap that is 0.20 eV wider.", "The electrons with a U may settle in several states, and this is the lowest that a search found in this cell."]}, "run_times": {"this_property": ["r²SCAN+U single point with electric field gradients (28 atoms, 160 k-points, spin-polarised): 38 s on 16 vCPUs (AMD EPYC).", "r²SCAN+U single point (28 atoms, 160 k-points, spin-polarised): 44 s on 16 vCPUs (AMD EPYC).", "Together these used 22 vCPU-minutes."]}}